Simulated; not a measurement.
{"formula": "CeRu2Si2", "space_group": "I4/mmm", "property": "a calculation that gave no result", "of": {"calculation": "magnetocrystalline anisotropy", "settings": {"functional": "r2SCAN", "self-consistent": false}}, "method": {"name": "magnetocrystalline anisotropy, for the crystal as relaxed in r²SCAN", "program": "dft"}, "notes": ["The remaining notes are on the crystal's structure and ground state.", "r²SCAN leaves the 4f electron of trivalent Ce at the Fermi level, which can make an insulator a metal. A partly filled 4f shell has several states in r²SCAN, and a calculation can end in one that is up to 0.1 eV per atom above the lowest.", "r²SCAN can give a metal moments that are too large, or that the real one lacks, and can choose the wrong order."], "structure": {"cell": {"a": 4.201, "c": 9.72}, "sites": [["Ce", "2a", 0, 0, 0], ["Ru", "4d", 0, 0.5, 0.25], ["Si", "4e", 0, 0, 0.3644]], "relaxed_in": "r²SCAN", "starting_structure": "a measured one from the Crystallography Open Database"}, "ground_state": {"method": "r²SCAN", "program": "dft", "energy_above_hull_meV_per_atom": 0, "magnetic_order": "ferromagnetic"}, "notes_on_the_results": {"notes": ["The anisotropy is not settled, since the spins' response to spin–orbit coupling could not be solved."]}, "run_times": {"this_calculation": ["r²SCAN single point with force-theorem magnetic anisotropy, stopped by an error (5 atoms, 512 k-points, spin-polarised): 23 s on 16 vCPUs (AMD EPYC)."]}}